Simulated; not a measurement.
{"formula": "ZnBeO2", "space_group": "I-42d", "property": "electric field gradients and quadrupole couplings", "method": {"name": "r²SCAN", "program": "dft", "known_error": "In our tests on 74 crystals, 83 quadrupole couplings of various elements lay typically 10% from the measured ones, and within 25% four times in five, though small ones can be far off."}, "notes": ["The gradients are for atoms at rest. Vzz is the tensor's principal value of largest size. A coupling is the size of eQVzz/h, for the isotope's tabulated quadrupole moment Q (Stone, IAEA, INDC(NDS)-0833, 2021).", "The remaining notes are on the crystal's structure and ground state.", "The gap in r²SCAN is typically 20 to 30% too narrow, by our tests."], "caution": "Some of these results are doubtful; see the notes after them.", "values": {"sites": {"Zn": {"Vzz_1e21_V_per_m2": 4.35, "asymmetry": 0.0, "Vzz_axis": "along c", "isotope": "67Zn", "quadrupole_coupling_size_MHz": 12.8, "highest_NQR_line_MHz": 3.85}, "Be": {"Vzz_1e21_V_per_m2": -0.06, "asymmetry": 0.0, "isotope": "9Be", "quadrupole_coupling_size_MHz": 0.077, "highest_NQR_line_MHz": 0.039}, "O": {"Vzz_1e21_V_per_m2": -1.23, "asymmetry": 0.92, "isotope": "17O", "quadrupole_coupling_size_MHz": 0.763, "highest_NQR_line_MHz": 0.204}}}, "structure": {"cell": {"a": 4.256, "c": 7.915}, "sites": [["Zn", "4a", 0, 0, 0], ["Be", "4b", 0, 0, 0.5], ["O", "8d", 0.312, 0.25, 0.125]], "relaxed_in": "r²SCAN", "starting_structure": "a calculated one from the Materials Project"}, "ground_state": {"method": "r²SCAN", "program": "dft", "energy_above_hull_meV_per_atom": 43, "magnetic_order": "none"}, "notes_on_the_results": {"notes": ["Where the asymmetry is near 1, Vzz's sign and axis say little."]}, "run_times": {"this_property": ["r²SCAN single point with electric field gradients (8 atoms, 600 k-points): 5 s on 4 vCPUs (AMD EPYC)."]}}